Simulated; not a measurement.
{"property": "capture of carriers at a defect's level", "host": "4H-SiC", "formula": "SiC", "space_group": "P6_3mc", "defect": "Cl on a site of C next to P on a site of Si", "symbol": "Cl_C–P_Si", "level": "(+2/+1)", "lies_on": "the hexagonal site of C and the hexagonal site of Si", "series": ["Capture at the levels of Cl_C–P_Si in 4H-SiC", "Capture at the (+2/+1) level of Cl_C in 4H-SiC, alone and with a neighbouring defect", "Capture at the (+2/+1) level of P_Si in 4H-SiC, alone and with a neighbouring defect"], "method": "Every value is calculated by DFT, and not measured, in our plane-wave PAW DFT code. Each is under its method's name: the screened hybrid HSE06; DD-r²SCAN, which is r²SCAN with a share of 1/ε∞ = 0.151 of unscreened exact exchange; the middle-range hybrid HISS; or plain r²SCAN, whose gap is too narrow. The cell has 160 sites, on r²SCAN's lattice, with a shifted 2×2×2 k-mesh and smooth cutoffs centred on 390 eV (HSE06, DD-r²SCAN, HISS and r²SCAN). Each charge's start came from a search of many sites, shapes and spins in r²SCAN and HSE06, on an earlier build. HSE06 relaxed those starts. To find two states that a downhill path joins, one charge's structure is then given the other charge and relaxed. Each method relaxed both states at those spins, and followed each along the line through the minima, with closed shells kept unpolarised. Lower electronic states were searched for at both minima's structures, and not at the other points. The points take a looser SCF tolerance than the default, which moved a test's energy by under 0.2 meV. Where the carrier leaves its orbital on the defect, the difference of the two curves is extended as a straight line. Levels have Kumagai and Oba's correction (Phys. Rev. B 89, 195205), and count from that method's own band edges. The ions beyond the cell are added, as a second vibration that a point charge displaces, to the relaxation energies, Huang–Rhys factors, light, barriers and cross-sections. Cross-sections follow Alkauskas, Yan and Van de Walle (Phys. Rev. B 90, 075202), on each method's anharmonic curves. All take HSE06's electron–phonon coupling with the bands within 26 meV of the edge, uncorrected for the cell's charge, and a point charge's Sommerfeld factor at HSE06's harmonic mean mass. That analysis is by our own code. There is no spin–orbit coupling, dispersion term, vibrational entropy or narrowing of the gap by vibrations.", "lab_check": {"result": "This kind missed most of the marks that were set before it was compared with measurements. Only its levels passed. The figures are HSE06's, mostly for Si, Ge and GaN, and no gate oxide or silicon nitride was checked.", "levels": "Passed in HSE06 and DD-r²SCAN, and missed in the other two. 55 of 57 were found, and missed by 0.13 eV on average (10% of the gap), and by up to 0.67. DD-r²SCAN's missed by 0.13, HISS's by 0.18 and r²SCAN's by 0.28. Differences within a host missed by 0.14 eV, which is 90% of their mean size, though those over 0.2 eV had the right sign in 93% of pairs. The only three in oxides (Ga₂O₃ and ZnO) were all about 0.4 eV too shallow (34 to 71% of their depth). HSE06's gaps of GaN and AlN are 8% too narrow, and the other hybrids' 5 to 16% too wide. Oxides' gaps may be further off.", "relaxation_energies": "Missed. 20 were too large by 0.17 eV on average (53% of the measured mean), as an offset and not a factor, and the other hybrids' were larger still. In GaN about 0.07 eV of that comes from how the measured ones are defined. Changes within a host were good to 28%, and those over 0.1 eV had the right sign in 96% of pairs. Ten phonon energies were 37% too low, largely as they leave out the ions beyond the cell.", "light": "Missed. All 16 energies were too low, by 0.45 eV on average (17%; DD-r²SCAN's missed by 12% and HISS's by 11%) and by up to 1.3 in ZnO, though changes over 0.2 eV within a host all had the right sign. Ten widths in GaN were within 11% on average, but their order was unreliable.", "cross_sections": "Missed badly. 30 of 44 got a value. The 16 that release under three times their relaxation energy were off by a median factor of 10, and by up to 10⁵. The other 14 were off by a median factor of about 6,000, and by up to 10¹⁰ or more, nearly all too low, as were all 7 at attractive centres.", "barriers": "Missed. The cross-sections' own had a value for only 11, which missed by 0.02 eV on average, or as much as their size. Of the 16 classical barriers on the curves, 8 were under 0.1 eV, and the rest were 0.12 to 2.3 eV. So a high barrier or a small cross-section here doesn't show that the real capture is slow."}, "known_error": "A random sample, of 69 levels of 25 defects, was repeated in HSE06 in a cell about twice as large, at one k-point. In gaps over 2 eV the levels moved by 0.3% of the gap on average, the relaxation energies by 1.5% of their mean and the barriers by 5% of theirs. In narrower gaps those were 1.3%, 7% and 27%, the last mostly in a few cases. Cross-sections typically moved under twofold, but at worst by over 10⁵ (in Ge). By the later, fuller set of those repeats, about one in nine distances between the minima, and one in seven Huang–Rhys factors, moved by 10% or more. Searching 26 crossings in all coordinates changed their barriers by about 20% of their mean, and lowered 5 by over 0.1 eV. In a small cell, VASP's HSE06 repeated 172 sums of the two relaxation energies to 0.3% of their mean in the wider gaps, and to 0.5% in the narrower. In one more it ended in another electronic state, and was 55% higher. A barrier that rests on an extended curve is rough. Searching 61 defects again, with three times the random moves, found a lower state at 7 of their 183 stable charges (4%).", "definitions": "Q is the mass-weighted distance along the straight line from the higher charge's minimum (x = 0) to the lower's (x = 1). A charge's relaxation energy is its energy at the other's structure above its own minimum. Its phonon energy is from the cell's curvature along Q about that minimum, and its Huang–Rhys factor counts the phonons in its relaxation. A barrier on the curves is the least classical energy at which the two states meet, with the carrier at its band's edge. Tunnelling or a crossing off the line can make a real activation energy far lower, and a repulsive centre's field adds to it. Marcus's is (released − λ)²/4λ, for the mean relaxation energy λ, where the two are within twofold. A capture is inverted if it releases more than the final charge's relaxation energy. Light's energies are vertical ones, between the level and that band's edge. They're given where they lie in the gap and both charges keep the carrier on the defect, and don't show that it glows. A width is at half height, for a Gaussian. It takes one vibration along the line for all those in the cell, and so is narrower than they would give wherever soft and stiff ones both take part. A cross-section is for direct capture by many phonons alone, into one final structure, and is the coefficient over √(3kT/m), with the density-of-states mass. It leaves out capture through excited or hydrogen-like states, other vibrations, Auger capture and light, so a real one can be far larger. The carrier is taken to be in its band, though many oxides trap holes by themselves. A host's atom between the sites, with an empty site beside it, has sometimes just swung aside by about 1 Å, with its bonds whole. A small v is a vacancy.", "notes_with_values_in_HSE06_unless_they_name_another_method": ["Some of these results are doubtful; see the notes after them."], "band_gap_eV": {"HSE06": 3.14, "DD-r²SCAN": 3.5, "HISS": 3.68, "r²SCAN": 2.61}, "level_above_valence_band_eV": {"HSE06": 2.25, "DD-r²SCAN": 2.33, "HISS": 2.61, "r²SCAN": 1.76}, "distance_between_the_minima_u½Å": {"HSE06": 1.39, "DD-r²SCAN": 1.48, "HISS": 1.5, "r²SCAN": 1.38}, "longest_move_of_an_atom_Å": {"HSE06": 0.24, "DD-r²SCAN": 0.26, "HISS": 0.26, "r²SCAN": 0.24}, "part_of_each_relaxation_energy_from_ions_beyond_the_cell_eV": 0.09, "states": [{"charge": 2, "net_spin_μB": 0, "structure_in_HSE06": "One Cl lies on a 4-fold site of C, with 3 Si at 2.24 Å and 1 P at 2.73 Å. One P lies 0.84 Å from a 4-fold site of Si, with 3 C at 1.81 Å and 3 Si at 2.47 Å. Those two atoms are 2.73 Å apart.", "relaxation_energy_eV": {"HSE06": 0.65, "DD-r²SCAN": 0.75, "HISS": 0.78, "r²SCAN": 0.65}, "phonon_energy_meV": {"HSE06": 52, "DD-r²SCAN": 53, "HISS": 53, "r²SCAN": 52}, "Huang_Rhys_factor": {"HSE06": 12.0, "DD-r²SCAN": 13.0, "HISS": 14.0, "r²SCAN": 12.0}}, {"charge": 1, "net_spin_μB": 1, "structure_in_HSE06": "One Cl lies on a 4-fold site of C, with 3 Si at 2.19 to 2.47 Å and 1 P at 2.73 Å. One P lies 0.83 Å from a 4-fold site of Si, with 3 C at 1.81 Å and 3 Si at 2.47 Å. Those two atoms are 2.73 Å apart.", "relaxation_energy_eV": {"HSE06": 0.3, "DD-r²SCAN": 0.43, "HISS": 0.43, "r²SCAN": 0.32}, "phonon_energy_meV": {"HSE06": 43, "DD-r²SCAN": 47, "HISS": 49, "r²SCAN": 43}, "Huang_Rhys_factor": {"HSE06": 5.6, "DD-r²SCAN": 8.0, "HISS": 7.7, "r²SCAN": 6.2}}], "electron_capture": {"reaction": "Cl_C–P_Si(+2) + e⁻ → Cl_C–P_Si(+1)", "centre": "attractive", "energy_released_eV": {"HSE06": 0.89, "DD-r²SCAN": 1.17, "HISS": 1.07, "r²SCAN": 0.84}, "barrier_on_the_curves_eV": {"HSE06": "not found, as the level stops moving", "DD-r²SCAN": "not found, as the level stops moving", "HISS": "not found, as the level stops moving", "r²SCAN": "not found, as the level stops moving"}, "Marcus's_barrier_eV": {"DD-r²SCAN": 0.14, "HISS": 0.09, "r²SCAN": 0.07}, "emitted_light_eV": {"HSE06": 0.59, "DD-r²SCAN": 0.74, "HISS": 0.64, "r²SCAN": 0.52}, "absorbed_light_that_frees_the_carrier_eV": {"HSE06": 1.54, "DD-r²SCAN": 1.92, "HISS": 1.85, "r²SCAN": 1.49}, "no_cross_section": "The curves give none."}, "hole_capture": {"reaction": "Cl_C–P_Si(+1) + h⁺ → Cl_C–P_Si(+2)", "centre": "repulsive", "energy_released_eV": {"HSE06": 2.25, "DD-r²SCAN": 2.33, "HISS": 2.61, "r²SCAN": 1.76}, "barrier_rests_on_an_extended_curve_in": "HSE06 and DD-r²SCAN", "Marcus's_barrier_eV": {"DD-r²SCAN": 1.29, "HISS": 1.67, "r²SCAN": 0.84}, "emitted_light_eV": {"HSE06": 1.6, "DD-r²SCAN": 1.58, "HISS": 1.83, "r²SCAN": 1.12}, "its_width_at_0_K_eV": {"HSE06": 0.47, "DD-r²SCAN": 0.49, "HISS": 0.5, "r²SCAN": 0.47}, "absorbed_light_that_frees_the_carrier_eV": {"HSE06": 2.55, "DD-r²SCAN": 2.76, "HISS": 3.04, "r²SCAN": 2.09}, "doubts_on_the_cross_section": "In HSE06 the capture releases over three times its relaxation energy, where one vibration gives far too little, and other routes usually take over.", "direct_multiphonon_cross_section_at_300_K_cm²": {"HSE06": "under 1e-24", "DD-r²SCAN": "under 1e-24", "HISS": "under 1e-24", "r²SCAN": 7.6e-23}, "in_HSE06": {"coupling_eV_per_u½Å": 0.0064, "coupling_taken_at": "Cl_C–P_Si(+2)", "Sommerfeld_factor_at_300_K": 0.0028}}, "agreement_between_methods": {"the_level_lies": {"in the gap's upper half": "HSE06, DD-r²SCAN, HISS and r²SCAN"}, "the_electron's_capture_is": {"inverted": "HSE06, DD-r²SCAN, HISS and r²SCAN"}, "the_hole's_capture_is": {"inverted": "HSE06, DD-r²SCAN, HISS and r²SCAN"}, "range_of_λ_among_the_hybrids_as_percent_of_its_mean": 24}, "atoms_in_HSE06": {"orbital_that_takes_the_carrier": "By Löwdin's projections at x = 0.5 and one k-point, which can make like atoms differ, it has 28% on Si2 (mostly p), and 25% on the half of the atoms that is furthest from the defect.", "bonds_and_near_distances_that_change_most_Å_from_+2_to_+1": ["Si2–Cl1 2.237 → 2.474", "Si6–Si2 2.853 → 2.639", "Si2–Si4 2.844 → 2.635", "Si2–Si5 2.851 → 2.646", "Si3–Cl1 2.240 → 2.193", "Si1–Cl1 2.236 → 2.193"], "columns": "atom | place at x = 0, in Å from the defect's middle | move to x = 1, in Å | moments at x = 0 and 1, in μB | Bader charges likewise", "nearest_atoms": ["Cl1 | 0.00 0.00 1.36 | 0.00 0.00 0.02 | 0.00 0.02 | -0.89 -0.87", "P1 | 0.00 0.00 -1.36 | 0.00 0.00 0.01 | 0.00 0.00 | 1.43 1.43", "C1 | -1.55 -0.90 -1.17 | 0.00 0.00 0.00 | 0.00 0.00 | -2.61 -2.62", "C2 | 0.00 1.80 -1.17 | 0.00 0.00 0.00 | 0.00 0.00 | -2.61 -2.61", "C3 | 1.56 -0.90 -1.17 | 0.00 0.00 0.00 | 0.00 0.00 | -2.62 -2.62", "Si1 | 1.82 -1.05 2.13 | -0.03 0.01 -0.01 | 0.00 0.01 | 2.85 2.86", "Si2 | 0.00 2.10 2.13 | 0.00 0.23 0.08 | 0.00 0.25 | 2.85 2.46", "Si3 | -1.82 -1.05 2.13 | 0.03 0.01 -0.01 | 0.00 0.01 | 2.85 2.86", "C4 | 0.00 1.79 3.92 | 0.00 -0.02 0.03 | 0.00 0.04 | -2.86 -2.92", "Si4 | -1.55 4.48 2.01 | 0.02 -0.02 0.01 | 0.00 0.07 | 2.86 2.84", "Si5 | 1.56 4.49 2.01 | -0.02 -0.02 0.01 | 0.00 0.06 | 2.86 2.85", "Si6 | 0.00 3.59 4.56 | 0.00 -0.01 -0.03 | 0.00 0.07 | 2.85 2.83"]}, "curves_in_HSE06": {"columns": "x | Q in u½Å | the cell's energy in eV above its own minimum, of Cl_C–P_Si(+2) | of Cl_C–P_Si(+1). Brackets mark a point that the curve leaves out, as one charge's electrons are changing their state there or before it, and a dash one that wasn't obtained.", "points": ["-1.77 | -2.46 | 2.650 | 2.796", "-1.37 | -1.90 | 1.439 | 1.634", "-0.95 | -1.31 | 0.631 | 0.866", "-0.49 | -0.68 | 0.156 | 0.413", "0.00 | 0.00 | 0.000 | 0.211", "0.25 | 0.35 | 0.037 | 0.150", "0.50 | 0.69 | 0.145 | 0.082", "0.75 | 1.04 | 0.320 | 0.024", "1.00 | 1.39 | 0.559 | 0.000", "1.62 | 2.25 | 1.438 | 0.203", "2.05 | 2.84 | 2.269 | 0.627", "2.51 | 3.48 | (3.368) | 1.418", "2.99 | 4.14 | (4.695) | 2.615"]}, "host_crystal": {"primitive_cell_Å": ["3.0779 0.0000 0.0000", "-1.5390 2.6655 0.0000", "0.0000 0.0000 10.0772"], "supercell_matrix": [[0, 4, 0], [2, -1, -1], [-5, -2, 0]], "nearest_image_Å": 12.3, "means_over_directions_in_r²SCAN": {"optical_permittivity": 6.64, "static_permittivity": 10.0, "mean_longitudinal_optical_phonon_meV": 121}, "masses_of_one_band_and_valley_in_HSE06": {"electron": {"density_of_states": 0.35, "harmonic_mean": 0.34}, "hole": {"density_of_states": 1.6, "harmonic_mean": 0.68}}}, "notes_on_the_results": {"notes_with_values_in_HSE06_unless_they_name_another_method": ["This Cl_C–P_Si(+2) lies 0.05 eV above the lowest that was found at that charge, which lies on the hexagonal site of Si and the quasi-cubic site of C. The level between the two charges' lowest states, which needs a change of site, is at 2.30 eV from the valence band's edge.", "In HSE06, DD-r²SCAN, HISS and r²SCAN the level stops moving along the line before it reaches the conduction band. An excited state, which an extended curve may follow, or other motions could still take it there, so this doesn't show that electrons are captured slowly.", "In HSE06, DD-r²SCAN, HISS and r²SCAN the carrier moves to other atoms on the way to the conduction band, and the curves follow it. Its first orbital might still reach the band.", "In HSE06, DD-r²SCAN, HISS and r²SCAN part of the carrier's orbital lies far from the defect's middle, so its values may depend on the cell's size."]}, "run_times": ["HSE06 relaxation and search for lower electronic states in our DFT code, 3 runs (160 atoms): 20 to 25 s each on one H100.", "HSE06 in our DFT code: both charges' relaxations, the points of both curves, and the searches for lower electronic states (160 atoms): 206 s on one H100.", "HSE06 relaxation of the perfect supercell, and band edges in the primitive cell, in our DFT code (160 atoms): 12 s on one H200.", "HSE06 electron–phonon couplings with the band edges in our DFT code (160 atoms): 100 s on one H100.", "DD-r²SCAN in our DFT code: both charges' relaxations, the points of both curves, and the searches for lower electronic states (160 atoms): 200 s on one H100.", "DD-r²SCAN relaxation of the perfect supercell, and band edges in the primitive cell, in our DFT code (160 atoms): 15 s on one H100.", "HISS in our DFT code: both charges' relaxations, the points of both curves, and the searches for lower electronic states (160 atoms): 210 s on one H100.", "HISS relaxation of the perfect supercell, and band edges in the primitive cell, in our DFT code (160 atoms): 33 s on one H200.", "r²SCAN in our DFT code: both charges' relaxations, the points of both curves, and the searches for lower electronic states (160 atoms): 930 s on 32 vCPUs (AMD EPYC 9755).", "r²SCAN relaxation of the perfect supercell, and band edges in the primitive cell, in our DFT code (160 atoms): 17 s on 32 vCPUs (AMD EPYC)."]}